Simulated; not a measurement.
{"formula": "As2Se3", "space_group": "C2/m", "property": "a dopant's or impurity's charge states, levels and formation energy", "of": {"defect": "interstitial Ar"}, "series": ["Guests between the atoms in As2Se3 (C2/m)", "Ar between the atoms in different crystals"], "results": {"r²SCAN+rVV10": {"method": {"name": "r²SCAN+rVV10 supercell at one k-point, searched from several starting structures in PBEsol, corrected for its size, and set against HSE06's band edges", "program": "VASP 6.6.1 for the supercells and the alignment of the band edges, and our DFT code for the host's permittivities, gap in HSE06 and competing phases, with our own scripts for the search, the relaxations and the size correction", "known_error": "As it's run here, against 10 measured levels of interstitials (all in Si or Ge), this method was 0.08 eV off on average, or 7% of the gap (18% at worst), where guessing mid-gap is 27% off. Any that it didn't find in the gap (2) count as at its edge. That passed our mark. For impurities of all sorts it missed our pass mark in Ge, since it lacked over a fifth of the levels and it often mistook the change from one guest to another: 29 levels were 24% of the gap off on average, and mostly too high. The tests of the method as it's run here weren't blind: the calculation, and our rules for which values count, were refined after results on those cases had been seen, though nothing was fitted to them. Formation energies were checked only for 8 interstitial 3d metals in Si, and were 0.43 eV (16%) from measured ones on average, and mostly too low.", "formation_energies": "They are VASP's, and aren't shifted to our DFT code's, since no repeat in that code gave one. Only one of the host's elements is set by our DFT code's formation energy of the host. VASP's PAW files here are lighter, and on 247 binary compounds such files' formation energies differed from our DFT code's by 2% on average, but by up to 0.6 eV an ion in oxides."}, "values": {"stable_charges": null, "transition_levels": null, "formation_energy_with_fermi_level_at_valence_band_top_eV": null, "formation_energy_with_fermi_level_in_mid_gap_eV": null}}, "HSE06": {"method": {"name": "HSE06 supercell at one k-point, with the atoms relaxed from where r²SCAN+rVV10 left them after a search in PBEsol, and corrected for its size", "program": "Our DFT code, after the semilocal runs in VASP 6.6.1, with our own scripts for the search, the relaxations and the size correction", "known_error": "As it's run here, against 9 measured levels of interstitials (all in Si or Ge), this method was 0.13 eV off on average, or 12% of the gap (28% at worst), where guessing mid-gap is 26% off. Any that it didn't find in the gap (2) count as at its edge. That missed our pass mark, since it lacked over a fifth of the levels. It gave no value for 1 more. For impurities of all sorts it missed our pass mark in Ge, since it lacked over a fifth of the levels and it often mistook the change from one guest to another: 30 levels were 24% of the gap off on average, and mostly too high. The tests of the method as it's run here weren't blind: the calculation, and our rules for which values count, were refined after results on those cases had been seen, though nothing was fitted to them."}, "values": {"stable_charges": null, "transition_levels": null}}, "DD-RSH-CAM": {"method": {"name": "DD-RSH-CAM supercell at one k-point, with the atoms relaxed from where r²SCAN+rVV10 left them after a search in PBEsol, and corrected for its size", "program": "Our DFT code, after the semilocal runs in VASP 6.6.1, with our own scripts for the search, the relaxations and the size correction", "known_error": "As it's run here, against 9 measured levels of interstitials (all in Si or Ge), this method was 0.23 eV off on average, or 20% of the gap (54% at worst), and mostly too high, where guessing mid-gap is 26% off. Any that it didn't find in the gap (2) count as at its edge. That missed our pass mark, since it lacked over a fifth of the levels. It gave no value for 1 more. For impurities of all sorts it missed our pass mark in Ge, since it lacked over a fifth of the levels and it often mistook the change from one guest to another: 30 levels were 23% of the gap off on average, and mostly too high. The tests of the method as it's run here weren't blind: the calculation, and our rules for which values count, were refined after results on those cases had been seen, though nothing was fitted to them."}, "values": {"stable_charges": null, "transition_levels": null}}}, "explaining_quantities": {"about": "These are for the first supercell, and the charges that came out stable, except those whose energy is only an estimate. Each functional relaxes from the last one's structure, and stops once it's predicted to gain under 8 meV more (16 in r²SCAN, after its first step), so distances may be a few hundredths of an Å off its own minimum, or still the last one's. One k-point can split bonds that should be equal, by as much as 6% for a soft centre in a narrow gap, and so a splitting of that size doesn't show a real distortion. A guest's move off its site may be false too. Orbitals are Kohn–Sham ones at the supercell's one k-point, which misses the band edges, and count from that functional's own valence-band top with no correction for the cell's charge, so they aren't transition levels. The nearest atoms needn't all be bonded.", "host_band_edges_on_r²SCAN+rVV10's_structure_with_the_mean_potentials_aligned": {"r²SCAN+rVV10": {"valence_band_top_eV": 0.0, "conduction_band_bottom_eV": 0.74}, "HSE06": {"valence_band_top_eV": -0.15, "conduction_band_bottom_eV": 0.91}}, "r²SCAN+rVV10": {"moments_and_shares": "within VASP's atomic spheres", "by_charge": {"+4": {"is_settled": false, "nearest_atoms_Å": {"Se": [2.94, 2.99, 3.13, 3.14], "As": [3.12, 3.14, 3.52, 3.54]}, "largest_move_of_a_host_atom_Å": 1.92, "the_cell's_moment_μB": 0, "highest_filled_orbital": {"eV": -0.21, "percent_on_the_guest": 1}, "lowest_empty_orbital": {"eV": 0.63, "percent_on_the_guest": 2}}, "+2": {"is_settled": false, "nearest_atoms_Å": {"Se": [2.92, 3.03, 3.27, 3.42, 3.43, 3.51], "As": [3.11]}, "largest_move_of_a_host_atom_Å": 1.97, "the_cell's_moment_μB": 0, "highest_filled_orbital": {"percent_on_the_guest": 0}, "lowest_empty_orbital": {"eV": 0.81, "percent_on_the_guest": 1}}, "0": {"is_settled": false, "nearest_atoms_Å": {"Se": [2.92, 2.92, 2.92, 2.93, 3.05, 3.06], "As": [3.22, 3.24]}, "the_cell's_moment_μB": 0, "highest_filled_orbital": {"eV": -0.15, "percent_on_the_guest": 0}, "lowest_empty_orbital": {"eV": 0.95, "percent_on_the_guest": 0}}}}, "DD-RSH-CAM": {"moments_and_shares": "Hirshfeld's and Voronoi's, in our DFT code", "by_charge": {"+3": {"is_settled": false, "nearest_atoms_Å": {"Se": [2.98, 3.08, 3.35, 3.38, 3.47, 3.62], "As": [3.12, 3.63]}, "largest_move_of_a_host_atom_Å": 2.08, "the_cell's_moment_μB": 1, "moment_on_the_guest_μB": 0.01, "highest_filled_orbital": {"eV": -0.05, "percent_on_the_guest": 0}, "lowest_empty_orbital": {"eV": 0.33, "percent_on_the_guest": 1}}, "+2": {"is_settled": false, "nearest_atoms_Å": {"Se": [2.92, 3.05, 3.29, 3.43, 3.43, 3.54], "As": [3.12]}, "largest_move_of_a_host_atom_Å": 1.96, "the_cell's_moment_μB": 0, "highest_filled_orbital": {"eV": -0.06, "percent_on_the_guest": 0}, "lowest_empty_orbital": {"eV": 1.15, "percent_on_the_guest": 1}}, "0": {"is_settled": false, "nearest_atoms_Å": {"Se": [2.93, 2.93, 2.93, 2.93, 3.04, 3.04], "As": [3.24, 3.25]}, "largest_move_of_a_host_atom_Å": 0.35, "the_cell's_moment_μB": 0, "highest_filled_orbital": {"eV": -0.16, "percent_on_the_guest": 0}, "lowest_empty_orbital": {"eV": 1.23, "percent_on_the_guest": 0}}}}}, "structure": {"host": {"relaxed_in": "r²SCAN+rVV10", "relaxed_by": "our DFT code", "cell": {"a": 13.681, "b": 3.733, "c": 9.505, "beta": 94.74}, "sites": [["As", "4i", 0.1153, 0, 0.4327], ["As", "4i", 0.2954, 0, 0.8623], ["Se", "4i", 0.131, 0, 0.966], ["Se", "4i", 0.2728, 0, 0.3345], ["Se", "4i", 0.4666, 0, 0.7111]], "starting_structure": "a measured one from the Crystallography Open Database"}, "defect_in_r²SCAN+rVV10": {"supercell_vectors_Å": [[-0.808, 0.0, 9.471], [6.841, -9.333, 0.016], [6.841, 9.333, 0.016]], "the_16_nearest_atoms_from_the_guest_by_charge_Å": {"+4, not settled": [["Se", -1.9, 0.03, 2.24], ["Se", 2.99, 0.02, 0.07], ["As", -1.89, -1.94, -1.55], ["Se", 0.53, -1.91, -2.42], ["As", -1.89, 1.98, -1.54], ["Se", 0.53, 1.94, -2.4], ["As", 0.62, -1.89, 2.9], ["As", 0.61, 1.93, 2.91], ["Se", -1.11, -3.56, 0.49], ["Se", -1.12, 3.59, 0.49], ["As", -0.28, 0.02, -3.86], ["Se", -2.65, 0.01, -3.19], ["As", 3.72, -1.91, 1.53], ["As", 3.72, 1.95, 1.53], ["Se", -1.81, -1.93, 3.64], ["Se", 1.45, 0.02, 4.27]], "+2, not settled": [["Se", -1.8, 1.44, -1.79], ["Se", 0.69, -1.26, 2.67], ["As", 2.98, -0.61, -0.64], ["Se", -1.68, -2.31, -1.59], ["Se", 2.31, 1.32, -2.15], ["Se", 0.59, 3.16, 1.17], ["Se", -3.24, -0.55, 1.24], ["As", 1.78, 1.6, 2.76], ["Se", 2.14, -2.38, -2.18], ["As", -1.9, 1.3, 3.5], ["As", 1.94, -3.01, 2.19], ["As", -2.66, -0.59, -3.31], ["As", -4.1, 1.26, -0.63], ["Se", 3.84, 1.29, 1.59], ["Se", -0.33, -0.51, -4.37], ["As", 3.09, 3.26, -0.33]], "0, not settled": [["Se", 2.17, 1.92, -0.38], ["Se", -2.17, 1.92, 0.34], ["Se", -2.17, -1.93, 0.34], ["Se", 2.17, -1.93, -0.38], ["Se", 0.3, 0.0, 3.04], ["Se", -0.32, 0.0, -3.05], ["As", 2.92, 0.0, 1.37], ["As", -2.92, 0.0, -1.4], ["Se", 0.28, 3.56, 2.7], ["Se", 0.28, -3.57, 2.7], ["Se", -0.28, 3.56, -2.73], ["Se", -0.28, -3.57, -2.73], ["Se", -3.61, 0.0, 3.05], ["Se", 3.61, 0.0, -3.08], ["As", 1.34, 1.87, 4.22], ["As", 1.34, -1.88, 4.22]]}}}, "notes": {"on all the methods": ["Charges from +4 to −2 were calculated, in a supercell of 50 atoms whose images lie 9.5 Å apart. There, at one mean-value k-point, away from Γ, VASP relaxed 47 defect structures with PBEsol, and then, with r²SCAN+rVV10, the best at each charge that the defect held. A relaxation stops, often at its first step in the second functional, once it is predicted to gain under 4 meV more in the first or 8 meV in the second (16 after its first step), and that gain is counted. One that runs out of steps may have up to 50 meV left. The size correction (after Kumagai and Oba) uses a static permittivity of 13 to 101 by axis.", "Only its likeliest places were calculated, so a lower one may have been missed.", "A guest that takes a host atom's site, and leaves that atom between the others, can count as this defect too, but the search often misses such forms. The values aren't compared with those of the two as separate defects, which may cost less.", "Every value leaves out spin–orbit coupling, which in r²SCAN+rVV10 hardly changes the host's gap.", "The host was relaxed with its symmetry kept. On a coarser k-mesh that both codes took, VASP's gap with the supercell's PAW files differs from our DFT code's in HSE06 by −0.013 eV (−1.2%), and in DD-RSH-CAM by +0.009 eV (+0.9%).", "DD-RSH-CAM's share of exact exchange comes from the electronic permittivity in r²SCAN, and wasn't made self-consistent. Fitted to the screening in the random-phase approximation on r²SCAN's bands, its inverse range is 1.22 Å⁻¹.", "The search can miss a lower structure. In the quickest 59 settled defects of a random sample, twelve further random starting structures at each charge that they held lowered the least energy at some Fermi level by over 0.1 eV in 8, in r²SCAN's first supercell, and by up to 1.3 eV (26% of that gap). This record's search had no such random structures.", "These energies are the first supercell's alone, at one k-point. ", "To scale any error here, 0.1 eV is 9.4% of this crystal's gap in HSE06. The tests and other runs of ours that the methods' notes cite mostly used earlier builds of the programs."], "on r²SCAN+rVV10": ["Where this defect is positive, the Ar atom itself probably stays neutral, and the carriers lie mostly on the host's atoms, so those levels aren't Ar's own. It wasn't tested whether the same distortion would hold them without the Ar, and no barrier to it was calculated.", "The band edges are HSE06's, by our DFT code, 1.1 eV apart, with the top placed by VASP. Aligned by the mean electrostatic potential, HSE06's valence-band top lies 0.15 eV below r²SCAN+rVV10's, and its conduction-band bottom 0.17 eV above r²SCAN+rVV10's, whose gap is 0.74 eV with the supercell's settings. Unless it is said below, a deep level stays put while those edges move, so its depth changes by that edge's shift.", "The defect's levels aren't settled, since at a charge of −2 a rearrangement reached the far half of the cell. Started from the same rearrangement, the perfect supercell gains nothing that matters in PBEsol, so the rearrangement is the defect's own, and reaches too far for this cell.", "The study goes on without counting those runs of the defect, so none of the numbers below is settled. That leaves no calculated state at a charge of −2, though one there may be stable. It may lie far lower, so any formation energy below may be far too high, and any charge beyond those that were calculated is a guess. As the Fermi level rises through the gap, the defect's charge goes from +4 to +2, then 0. (+4/+2) lies 0.04 eV above the valence-band top and 1.02 eV below the conduction-band bottom. It takes more than one electron at once, but there the charge +3 lies 0.09 eV higher, so near that a negative U isn't shown. (+2/0) lies 0.26 eV above the valence-band top and 0.80 eV below the conduction-band bottom. It takes more than one electron at once (negative U), and there the charge +1 lies 0.37 eV higher.", "At a charge of 0, it has 6 Se at 2.92 to 3.06 Å and 2 As at 3.23 Å. At a charge of +2, it has 6 Se at 2.92 to 3.51 Å and 1 As at 3.11 Å, and one Se atom has moved 2.0 Å away from it. At a charge of +4, it has 4 Se at 2.94 to 3.14 Å and 4 As at 3.12 to 3.54 Å, and one Se atom has moved 1.9 Å away from it, and two Se have formed a bond of 2.41 Å.", "At a charge of +1 the defect can capture a hole from the valence-band top, which frees 0.63 eV. Its luminescence isn't settled, since its levels aren't, so these numbers are only for information. The atoms then move, by 6.6 amu^½ Å in mass-weighted distance, and give 0.44 eV to phonons, so the emission peaks at 0.19 eV. Of that relaxation, 0.10 eV is the correction for the cell's size, mostly for the ions' polarisation beyond it. The motion and its forces are only those within the cell. By the forces that set off that motion, the phonons' mean energy is 12 meV, and so the Huang–Rhys factor is 36. That makes the band 0.17 eV wide at half its height in the cold, and 0.36 eV at 300 K. The two states' parabolas cross 0.02 eV up, which is the classical barrier to capture without light. Any error in HSE06's gap passes into these energies. This capture is at the level (+2/+1), 0.63 eV above the valence-band top and 0.43 eV below the conduction-band bottom. That isn't among the levels above, since the state at a charge of +1 misses being stable by 0.37 eV where it comes nearest. In that state, with one unpaired electron and 66% of the atoms' spin on four Se and one As, it has 5 Se at 2.92 to 3.55 Å and 1 As at 3.04 Å, and one Se atom has moved 1.9 Å away from it.", "At a charge of +4, +2, 0, −1 and −2 at least one starting structure didn't settle, or moved atoms too far out for this cell, and is left out. That near the valence-band top, and at so high a charge, (+4/+2) and (+2/0) may not lie in the gap at all, given the error of the correction for the cell's size.", "These further numbers aren't settled. A state at a charge of −2 isn't counted, since a rearrangement reached the far half of the cell. If it is counted, then by r²SCAN+rVV10's own states, at +4, +3, +2, +1, 0 and −2, (0/−2) lies 0.33 eV below the conduction-band bottom.", "The chemical potentials rest on energies at 0 K in r²SCAN+rVV10, by our DFT code, of the elements, the host and any competing phases, each relaxed within its symmetry and searched for lower magnetic states in small cells. Those phases were picked from lists of known and predicted crystals by earlier calculations and learned potentials' estimates, so one may have been missed. Unmeasured cells that seem to be only the host with a little of the guest weren't counted.", "At a charge of +2 it has pushed one Se so far that it may have taken that atom's site, and left that atom as the interstitial. The two may then cost less apart.", "Only the nearest neighbours are listed, so longer bonds may be left out."], "on HSE06": ["The defect's levels aren't settled, since at a charge of −2 a rearrangement reached the far half of the cell. Started from the same rearrangement, the perfect supercell gains nothing that matters in PBEsol, so the rearrangement is the defect's own, and reaches too far for this cell. The study goes on without counting those runs of the defect, so none of the numbers below is settled. That leaves no calculated state at a charge of −2, though one there may be stable. It may lie far lower, so any formation energy below may be far too high, and any charge beyond those that were calculated is a guess.", "Our DFT code then relaxed the perfect cell and six of the defect's structures in HSE06, on the same lattice but without dispersion forces. The perfect cell's atoms moved by up to 0.03 Å, which gained 0.09 eV, and the defect's structures were given the same moves beforehand. The valence-band top and the gap of 1.02 eV are HSE06's by our DFT code for the crystal's own cell, whose atoms were relaxed likewise, but on a k-mesh and with its symmetry kept. That narrowed the gap by 0.04 eV.", "At each structure's end our DFT code searched for a lower electronic state, with the net spin free. The atoms were held in that search, so it can miss a state that is lower only once they have moved. For the states that count it found none more than 0.03 eV lower.", "Its levels in HSE06 aren't settled, since not every run finished soundly.", "Counting from the valence-band top, the study from r²SCAN+rVV10's energies, in HSE06's gap of 1.06 eV on r²SCAN's structure, has (+4/+2) at 0.04 eV; (+2/0) at 0.26 eV.", "These further numbers aren't settled. States at a charge of +3 and +2 aren't counted, since in the hybrid even the atoms far from the defect moved a long way. A state at a charge of −2 isn't counted, since a rearrangement reached the far half of the cell before the hybrid's own relaxation. If they are counted, then by HSE06's own states, at +4, +3, +2, +1, 0 and −2, (+3/+2) lies 0.06 eV above the valence-band top, (+2/0) lies 0.44 eV above the valence-band top and (0/−2) lies 0.29 eV below the conduction-band bottom. The energy of so spread a hole depends on the cell. At its one k-point, the perfect crystal's highest filled level lies 0.17 eV below the valence-band top, and the hole gains up to 0.11 eV by exchange with itself."], "on DD-RSH-CAM": ["Where this defect is positive, the Ar atom itself probably stays neutral, and the carriers lie mostly on the host's atoms, so those levels aren't Ar's own. It wasn't tested whether the same distortion would hold them without the Ar, and no barrier to it was calculated.", "The defect's levels aren't settled, since at a charge of −2 a rearrangement reached the far half of the cell. Started from the same rearrangement, the perfect supercell gains nothing that matters in PBEsol, so the rearrangement is the defect's own, and reaches too far for this cell. The study goes on without counting those runs of the defect, so none of the numbers below is settled. That leaves no calculated state at a charge of −2, though one there may be stable. It may lie far lower, so any formation energy below may be far too high, and any charge beyond those that were calculated is a guess.", "Our DFT code then relaxed the perfect cell and six of the defect's structures in DD-RSH-CAM, on the same lattice but without dispersion forces. The perfect cell's atoms moved by up to 0.02 Å, which gained 0.05 eV, and the defect's structures were given the same moves beforehand. The valence-band top and the gap of 0.94 eV are DD-RSH-CAM's by our DFT code for the crystal's own cell, whose atoms were relaxed likewise, but on a k-mesh and with its symmetry kept. That narrowed the gap by 0.02 eV. DD-RSH-CAM's share of exact exchange falls from 100% at short range to 6% at long range, which is the inverse of the crystal's electronic permittivity, and is half way between at 0.4 Å.", "At each structure's end our DFT code searched for a lower electronic state, with the net spin free. The atoms were held in that search, so it can miss a state that is lower only once they have moved. For the states that count it found none more than 0.03 eV lower.", "As the Fermi level rises through the gap, the defect's charge goes from +3 to +2, then 0. (+3/+2) lies 0.10 eV above the valence-band top and 0.83 eV below the conduction-band bottom. (+2/0) lies 0.31 eV above the valence-band top and 0.63 eV below the conduction-band bottom. It takes more than one electron at once (negative U), and there the charge +1 lies 0.38 eV higher.", "Counting from the valence-band top, the study from r²SCAN+rVV10's energies, in HSE06's gap of 1.1 eV, has (+4/+2) at 0.04 eV; (+2/0) at 0.26 eV. That puts (+4/+2) 1.02 eV and (+2/0) 0.80 eV below HSE06's conduction-band bottom.", "At a charge of 0, it has 6 Se at 2.93 to 3.04 Å and 2 As at 3.24 Å. At a charge of +2, it has 6 Se at 2.92 to 3.54 Å and 1 As at 3.12 Å, and one Se atom has moved 2.0 Å away from it. At a charge of +3, with one unpaired electron and 54% of the atoms' spin on five Se and one As, it has 6 Se at 2.98 to 3.62 Å and 2 As at 3.12 to 3.63 Å, and one Se atom has moved 2.1 Å away from it.", "The defect's own relaxation in DD-RSH-CAM gained 0.03 eV at +4, 0.11 eV at +3, 0.03 eV at +2, 0.04 eV at +1 and 0.02 eV at 0. At a charge of +3 a carrier has a wide orbital, which in so small a cell gains up to 0.10 eV too much by exchange with itself, so it may be bound that much less.", "At a charge of +1 the defect can capture a hole from the valence-band top, which frees 0.69 eV. Its luminescence isn't settled, since its levels aren't, so these numbers are only for information. The atoms then move, by 6.7 amu^½ Å in mass-weighted distance, and give 0.50 eV to phonons, so the emission peaks at 0.19 eV. Of that relaxation, 0.10 eV is the correction for the cell's size, mostly for the ions' polarisation beyond it. The motion and its forces are only those within the cell. By the forces that set off that motion, the phonons' mean energy is 13 meV, and so the Huang–Rhys factor is 39. That makes the band 0.19 eV wide at half its height in the cold, and 0.38 eV at 300 K. The two states' parabolas cross 0.02 eV up, which is the classical barrier to capture without light. Any error in DD-RSH-CAM's gap passes into these energies. This capture is at the level (+2/+1), 0.69 eV above the valence-band top and 0.24 eV below the conduction-band bottom. That isn't among the levels above, since the state at a charge of +1 misses being stable by 0.38 eV where it comes nearest. In that state, with one unpaired electron and 62% of the atoms' spin on four Se and one As, it has 4 Se at 2.93 to 3.36 Å and 1 As at 3.05 Å, and one Se atom has moved 1.9 Å away from it.", "At a charge of +4, +2, 0, −1 and −2 at least one starting structure didn't settle, or moved atoms too far out for this cell, and is left out. That near the valence-band top, and at so high a charge, (+3/+2) may not lie in the gap at all, given the error of the correction for the cell's size.", "These further numbers aren't settled. A state at a charge of −2 isn't counted, since a rearrangement reached the far half of the cell before the hybrid's own relaxation. If it is counted, then by DD-RSH-CAM's own states, at +4, +3, +2, +1, 0 and −2, (0/−2) lies 0.25 eV below the conduction-band bottom.", "At a charge of +2 and +3 it has pushed one Se so far that it may have taken that atom's site, and left that atom as the interstitial. The two may then cost less apart.", "Only the nearest neighbours are listed, so longer bonds may be left out."]}, "run_times": ["HSE06 single point, with a search for lower states, in our DFT code (50 atoms): 201 s on 8 vCPUs (Intel Xeon).", "HSE06 relaxation, with a search for lower states, in our DFT code, 7 runs (50 to 51 atoms): 228 to 4,040 s each on 8 vCPUs (AMD EPYC, Intel Xeon).", "HSE06 band edges of the host in our DFT code, 2 runs (10 atoms): 59 to 85 s each on 16 vCPUs (Intel Xeon).", "HSE06 relaxation of the host's own cell in our DFT code (10 atoms): 69 s on 8 vCPUs (AMD EPYC).", "DD-RSH-CAM single point, with a search for lower states, in our DFT code, 2 runs (50 to 51 atoms): 325 to 426 s each on 8 vCPUs (Intel Xeon).", "DD-RSH-CAM relaxation, with a search for lower states, in our DFT code, 8 runs (50 to 51 atoms): 554 to 4,752 s each on 8 vCPUs (AMD EPYC, Intel Xeon).", "DD-RSH-CAM band edges of the host in our DFT code, 2 runs (10 atoms): 74 to 125 s each on 16 vCPUs (Intel Xeon).", "DD-RSH-CAM relaxation of the host's own cell in our DFT code (10 atoms): 66 s on 8 vCPUs (AMD EPYC)."]}